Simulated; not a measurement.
{"formula": "CoGa2Br6Cl2", "space_group": "C2/m", "property": "electric field gradients and quadrupole couplings", "method": {"name": "r²SCAN+U+rVV10 (U = 2.3 eV on Co)", "program": "dft", "known_error": "In our tests on 74 crystals, none a known magnet or with a U, 83 quadrupole couplings lay typically 10% from the measured ones, but small ones can be far off, and in four salts with nearly degenerate d orbitals Fe's Mössbauer splittings were mostly 1.6 to 3 times too large."}, "notes": ["The gradients are for atoms at rest. Vzz is the tensor's principal value of largest size. A coupling is the size of eQVzz/h, for the isotope's tabulated quadrupole moment Q (Stone, IAEA, INDC(NDS)-0833, 2021). A site's number counts its element's sites in the structure's order.", "The gradients are those of the magnetic state, whose order, uneven filling of the orbitals or slight distortion can give a site a gradient or an asymmetry that the structure's symmetry forbids. Where it makes a site's atoms differ, the largest is given. An NQR line leaves out the hyperfine field of that order, which would split it.", "The remaining notes are on the crystal's structure and ground state.", "In our tests on five chlorides and bromides, the gap in r²SCAN with a U was up to 1.5 eV too narrow.", "r²SCAN+U+rVV10 can choose the wrong magnetic order, or give one to a crystal that really has none."], "caution": "Some of these results are doubtful; see the notes after them.", "structure": {"cell": {"a": 12.12, "b": 8.802, "c": 6.032, "beta": 96.12}, "sites": [["Co", "2a", 0, 0, 0], ["Ga", "4i", 0.1943, 0, 0.6343], ["Br", "4i", 0.3803, 0, 0.7411], ["Br", "8j", 0.0962, 0.2039, 0.7741], ["Cl", "4i", 0.1739, 0, 0.2637]], "relaxed_in": "r²SCAN+U+rVV10 (U = 2.3 eV on Co)", "starting_structure": "a calculated one from the Open Quantum Materials Database"}, "values": {"sites": {"Co": {"Vzz_1e21_V_per_m2": -8.79, "asymmetry": 0.79, "isotope": "59Co", "quadrupole_coupling_size_MHz": 89.3, "highest_NQR_line_MHz": 17.9}, "Ga": {"Vzz_1e21_V_per_m2": -4.4, "asymmetry": 0.27, "isotope": "69Ga", "quadrupole_coupling_size_MHz": 18.2, "highest_NQR_line_MHz": 9.21}, "Br1": {"Vzz_1e21_V_per_m2": 45.1, "asymmetry": 0.05, "isotope": "79Br", "quadrupole_coupling_size_MHz": 337, "highest_NQR_line_MHz": 168}, "Br2": {"Vzz_1e21_V_per_m2": 30.2, "asymmetry": 0.99, "isotope": "79Br", "quadrupole_coupling_size_MHz": 225, "highest_NQR_line_MHz": 130}, "Cl": {"Vzz_1e21_V_per_m2": 16.8, "asymmetry": 0.36, "Vzz_axis": "towards a neighbouring Ga", "isotope": "35Cl", "quadrupole_coupling_size_MHz": 33.3, "highest_NQR_line_MHz": 17.0}}}, "ground_state": {"method": "r²SCAN+U+rVV10", "program": "dft", "energy_above_hull_meV_per_atom": 7, "magnetic_order": "antiferromagnetic"}, "notes_on_the_results": {"notes": ["By Löwdin's projections, Cl's p orbital along the axis of Vzz holds 1.63 electrons, and the two across it 1.90 each on average. These counts move charge from anions to cations, so they compare only between sites with like neighbours, and to about 0.03 electron. In our tests such counts followed large changes of a gradient, but not always those of about 10%.", "Where the asymmetry is near 1, Vzz's sign and axis say little.", "The remaining notes are on the crystal's structure and ground state.", "The electrons with a U may settle in several states, and this is the lowest that a search found in this cell."]}, "run_times": {"this_property": ["r²SCAN+U+rVV10 single point with electric field gradients (22 atoms, 72 k-points, spin-polarised): 57 s on 16 vCPUs (Intel Xeon).", "r²SCAN+U+rVV10 single point (22 atoms, 72 k-points, spin-polarised): 39 s on 16 vCPUs (AMD EPYC).", "Together these used 26 vCPU-minutes."]}}